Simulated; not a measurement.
{"formula": "LaB3O6", "space_group": "C2/c", "property": "orbital make-up of the electronic states", "method": {"name": "r²SCAN, with Löwdin's projections of the states", "program": "our DFT code", "known_error": "In our tests on 61 crystals, our DFT code and VASP agreed within 0.05 eV on a centre and 1 point on a share nine times in ten, but another choice of orbitals often changes a share by 10 to 60% of itself, and typically moves a centre by 0.1 eV, or by 0.3 for an early metal's d and 0.7 for a metal's p."}, "notes": ["Our DFT code projects the states on free atoms' orbitals, made orthogonal by Löwdin's method, and our own script averages over energy, so counts and shares are approximate.", "A shell's centre is the mean energy of the middle 80% of its filled states, over all its element's atoms, and its marks are the means around their 10% and 90% points. Its count includes its share of the bonds, so a formally empty shell has one too.", "What a shell has below the lowest energy that is counted, as in the 2s bands of N, O and F, is left out, so its count can be short.", "Energies are from the valence-band top, and states are counted down to −12 eV. A shell may have gaps between its marks, so its centre is a mean and needn't be a level. Weight in a distant band can pull a mark far out, and the centre too.", "The shares of the highest filled and the lowest empty state are means over any states that are degenerate with them. Those within 0.3 eV can differ, since a flatter band nearby can outweigh that state.", "The rest of the states lies in shells that aren't named, such as most elements' outer s, or in no orbital, as between the atoms. Most metals' empty p shells aren't projected on, so their neighbours' counts and shares take in part of that weight.", "The d shell of La is wide enough to take in part of the neighbours' states, so its weight in the filled states can be too high.", "The f shell of La is empty in the free atom, so its count is mixed in from other states, and its weight in the filled states depends much on the projection.", "r²SCAN puts the empty f levels of La too low, so their share of the lowest empty states can be too high.", "The remaining notes are on the crystal's structure and ground state.", "The gap in r²SCAN is typically 20 to 30% too narrow, by our tests."], "values": {"filled_shells": {"La 5d": {"electrons_per_atom": 1.0, "centre_eV": -3.01, "lower_mark_eV": -5.5, "upper_mark_eV": -1.0}, "La 4f": {"electrons_per_atom": 0.2, "centre_eV": -2.04, "lower_mark_eV": -4.9, "upper_mark_eV": -0.5}, "B 2p": {"electrons_per_atom": 1.1, "centre_eV": -5.31, "lower_mark_eV": -8.2, "upper_mark_eV": -2.4}, "O 2p": {"electrons_per_atom": 4.9, "centre_eV": -3.05, "lower_mark_eV": -7.2, "upper_mark_eV": -0.8}}, "shares_within_0.3_eV_of_the_valence_band_top_percent": {"O 2p": 95, "La 4f": 1, "La 5d": 1, "B 2p": 1, "the rest": 3}, "shares_within_0.3_eV_of_the_conduction_band_bottom_percent": {"La 4f": 96, "La 5d": 2, "B 2p": 1, "O 2p": 1}, "shares_of_the_highest_filled_state_percent": {"O 2p": 96, "La 4f": 1, "B 2p": 1, "the rest": 2}, "shares_of_the_lowest_empty_state_percent": {"La 4f": 92, "La 5d": 4, "B 2p": 2, "O 2p": 1, "the rest": 1}}, "structure": {"cell": {"a": 9.943, "b": 8.177, "c": 6.514, "beta": 127.08}, "sites": [["La", "4e", 0, 0.1993, 0.25], ["B", "4e", 0, 0.7783, 0.25], ["B", "8f", 0.2264, 0.4304, 0.08], ["O", "8f", 0.1028, 0.3124, 0.9893], ["O", "8f", 0.1062, 0.1142, 0.7164], ["O", "8f", 0.2012, 0.4161, 0.496]], "relaxed_in": "r²SCAN", "starting_structure": "a measured one from the Crystallography Open Database"}, "ground_state": {"method": "r²SCAN", "program": "our DFT code", "energy_above_hull_meV_per_atom": 7, "magnetic_order": "none"}, "run_times": {"this_property": ["Our DFT code, r²SCAN single point with density of states (20 atoms, 5×5×5 k-mesh, 1,100-point k-mesh for the density of states): 40 s on 16 vCPUs (Intel Xeon)."]}}